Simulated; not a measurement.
{"formula": "NaAsSe2", "space_group": "Pc", "property": "spin–orbit splittings at the band edges", "method": {"name": "r²SCAN with spin–orbit coupling", "program": "dft", "known_error": "In our tests on 11 semiconductors with no atom heavier than tellurium, r²SCAN's split-off energies were typically 5% under the measured ones (in Carrier and Wei, arXiv:cond-mat/0403409), while its gaps are usually too narrow, and its spin splittings have had only one test against measurement (Sakano et al., arXiv:1205.3005)."}, "notes": ["The bands, and so the gap, were made self-consistent with spin–orbit coupling, with no atom moved.", "Coordinates of k are in the reciprocal axes of the conventional cell.", "The remaining notes are on the crystal's structure and ground state.", "The gap in r²SCAN+rVV10 is typically 20 to 30% too narrow, by our tests."], "values": {"r²SCAN_gap_without_the_coupling_eV": 1.37, "r²SCAN_gap_with_the_coupling_eV": 1.33, "valence_top_at": "near k = (0.46, 0.5, 0.02)", "conduction_bottom_at": "zone-boundary point k = (0.5, 0.5, 0)", "valence_spin_splitting_meV": 6, "valence_spin_splitting_coefficient_α_eV_Å": 0.15, "conduction_spin_splitting_meV": 0, "conduction_spin_splitting_coefficient_α_eV_Å": "under 0.05"}, "measured": ["Measured: band gap 1.75 eV (powder, optical absorption edge).", "Measured: band gap 1.87 eV (gamma, monoclinic Pc, powder, 300 K, diffuse reflectance)."], "structure": {"cell": {"a": 11.676, "b": 5.906, "c": 11.849, "beta": 90.71}, "sites": [["Na", "2a", 0, 0.003, 0], ["Na", "2a", 0.2439, 0.4865, 0.4927], ["Na", "2a", 0.5002, 0.0234, 0.4734], ["Na", "2a", 0.7409, 0.0273, 0.237], ["As", "2a", 0.2296, 0.0413, 0.7749], ["As", "2a", 0.4779, 0.407, 0.7401], ["As", "2a", 0.7316, 0.4268, 0.9641], ["As", "2a", 0.9801, 0.4852, 0.789], ["Se", "2a", 0.0146, 0.0835, 0.7495], ["Se", "2a", 0.2508, 0.015, 0.9711], ["Se", "2a", 0.2654, 0.449, 0.7423], ["Se", "2a", 0.4889, 0.0144, 0.723], ["Se", "2a", 0.516, 0.4747, 0.9411], ["Se", "2a", 0.7493, 0.0345, 0.9868], ["Se", "2a", 0.768, 0.4734, 0.7605], ["Se", "2a", 0.9901, 0.4951, 0.4854]], "relaxed_in": "r²SCAN+rVV10", "starting_structure": "a measured one from the Crystallography Open Database"}, "ground_state": {"method": "r²SCAN+rVV10", "program": "dft", "energy_above_hull_meV_per_atom": 0, "magnetic_order": "none"}, "notes_on_the_results": {"notes": ["Without the coupling, the conduction edge at the zone-boundary point k = (0.5, 0.5, 0) has three levels within 184 meV. With it, the second pair of levels there lies 170 meV higher than the first, and the third 191 meV higher. The closest fit to one threefold level has a split-off energy of 32 meV. That doesn't count as a value, since unrelated levels can fit so small an energy by chance.", "Without the coupling, the valence edge isn't a threefold level that lies clear of the other bands, so it gets no split-off energy.", "Spins at the valence edge: the band's two branches lie 6.3 meV apart. The edge lies 0.025 Å⁻¹ from the zone-boundary point k = (0.5, 0.5, 0), where time reversal makes them meet, and 1.9 meV higher than the band there. Near that point they part by 2αk, with a linear coefficient α of 0.15 eV Å roughly along [1 0 −2], 0.10 along [0 1 0], and next to nothing at right angles to both. The spins mix Rashba's pattern with Dresselhaus's. Their component along any one axis makes up at most 71% of their squared length, with each direction of k weighted by its splitting squared. Rashba's pattern makes up 73% of the spins' squared length, with the same weights.", "Spins at the conduction edge: the band's two branches lie within 1 meV of each other. Near the zone-boundary point k = (0.5, 0.5, 0) they have no splitting that is linear in k, or one with a coefficient under 0.05 eV Å. The fit gives about 0.008, which is too small to be resolved here."]}, "run_times": {"this_property": ["r²SCAN single point (32 atoms, 12 k-points): 37 s on 4 vCPUs (AMD EPYC).", "r²SCAN single point (32 atoms, 60 k-points): 30 s on 16 vCPUs (AMD EPYC).", "r²SCAN single point with band energies, 2 runs (32 atoms, 12 k-points): 20 s (bands at 10 k-points) and 43 s (bands at 46 k-points) on 16 vCPUs (AMD EPYC).", "r²SCAN+SOC single point with band energies (32 atoms, 12 k-points, with a search for the band edges over many further k-points): 7.7 min on 16 vCPUs (AMD EPYC).", "Together these used 2.5 vCPU-hours."]}}